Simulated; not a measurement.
{"formula": "PrCd2", "space_group": "P6/mmm", "property": "vacancy", "of": {"defect": "Cd vacancy", "charge": 0}, "method": {"name": "r²SCAN supercell, relaxed in a fixed cell", "program": "our DFT code", "known_error": "In 25 pure metals the vacancy's energy was 0.3 eV from the measured one on average and up to 1.1 eV off; no alloy or metallic compound was checked, and of magnetic compounds only two oxides, whose O vacancies were 0.3 and 0.9 eV too high."}, "notes": ["It is in a supercell of 48 atoms that repeats every 10.1 Å.", "Its cell was run without spin, so no moment was looked for.", "The 4f electrons of Pr are held in the core, so their moments are left out, and their number can't change beside a vacancy.", "In the compound the chemical potential of Cd is at most its element's, and wherever it is lower, the vacancy costs less by as much.", "The remaining notes are on the crystal's structure and ground state.", "A measured crystal that otherwise matches it is reported with a distortion to a lower symmetry, which the calculated one lacks.", "Pr is calculated as trivalent, with its 4f electrons held in the core, so their moment and levels are left out. Its PAW file is pslibrary's, regenerated with an added f projector that was set by agreement with VASP."], "caution": "Some of these results are doubtful; see the notes after them.", "values": {"formation_energy_with_its_atom_put_in_its_element_eV": 1.45, "the_same_with_no_atom_moved_eV": 1.54, "element_as": "hcp Cd (space group P6_3/mmc)", "change_of_net_moment_without_4f_moments_muB": null}, "structure": {"cell": {"a": 5.037, "c": 3.561}, "sites": [["Pr", "1a", 0, 0, 0], ["Cd", "2d", "1/3", "2/3", 0.5]], "relaxed_in": "r²SCAN", "starting_structure": "a measured one from the Crystallography Open Database"}, "ground_state": {"method": "r²SCAN", "program": "our DFT code", "energy_above_hull_meV_per_atom": 0, "magnetic_order_without_4f_moments": "none"}, "notes_on_the_results": {"notes": ["The energy with no atom moved is rough, since it adds the gain by relaxing as found on the relaxation's coarser k-points.", "Relaxing moves the nearest atoms: 3 Cd by 0.01 Å outwards; 6 Pr by 0.09 Å inwards.", "The final run's finer k-points lowered the vacancy's energy by 0.11 eV, which is included. A learned potential (PET-OMat) gave DFT its first guess, and found no other low minimum by pushing the atoms around this vacancy.", "The remaining notes are on the crystal's structure and ground state.", "The crystal's relaxation began in space group P-3m1 with 3 atoms in the primitive cell, and ended within 0.03 Å of the higher symmetry of space group P6/mmm.", "An estimate puts this formula's other structure higher. It rests on a stored DFT result in VASP's r²SCAN, shifted by a fit to the scale of our DFT code's r²SCAN. Only the shift depends on a structure that a learned potential relaxed."]}, "run_times": {"this_property": ["The learned potential PET-OMat, relaxations of a supercell with a vacancy (47 atoms, 1 defect position): 23 s on 16 vCPUs (Intel Xeon).", "Our DFT code, r²SCAN relaxation in a fixed cell, 2 runs (18 k-points): 62 s (47 atoms, 5 steps) and 89 s (48 atoms, 4 steps) on 16 vCPUs.", "Our DFT code, r²SCAN single point, 2 runs (3 atoms): 5 s (288 k-points) and 14 s (2,304 k-points) on 4 vCPUs (AMD EPYC).", "Our DFT code, r²SCAN single point, 2 runs (47 atoms): 30 s (18 k-points) and 2.3 min (144 k-points) on 16 vCPUs (AMD EPYC).", "Together these used 93 vCPU-minutes.", "Its runs, timed or not, include those on the perfect crystal, but not any shared ones behind its element's energy."]}}